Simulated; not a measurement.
{"formula": "YCoS3", "space_group": "Pnma", "property": "electric field gradients and quadrupole couplings", "method": {"name": "r²SCAN", "program": "dft", "known_error": "In our tests on 74 crystals, 83 quadrupole couplings of various elements lay typically 10% from the measured ones, and within 25% four times in five, though small ones can be far off."}, "notes": ["The gradients are for atoms at rest. Vzz is the tensor's principal value of largest size. A coupling is the size of eQVzz/h, for the isotope's tabulated quadrupole moment Q (Stone, IAEA, INDC(NDS)-0833, 2021). A site's number counts its element's sites in the structure's order."], "caution": "Some of these results are doubtful; see the notes after them.", "structure": {"cell": {"a": 7.581, "b": 3.602, "c": 12.431}, "sites": [["Y", "4c", 0.0882, 0.25, 0.1729], ["Co", "4c", 0.3322, 0.25, 0.9535], ["S", "4c", 0.1944, 0.25, 0.7899], ["S", "4c", 0.3412, 0.25, 0.5046], ["S", "4c", 0.5017, 0.25, 0.0996]], "relaxed_in": "r²SCAN", "starting_structure": "a guess, made by putting other elements into a known structure and scaling its cell"}, "values": {"sites": {"Y": {"Vzz_1e21_V_per_m2": 2.67, "asymmetry": 0.58}, "Co": {"Vzz_1e21_V_per_m2": -2.06, "asymmetry": 0.09, "Vzz_axis": "at 25° to its shortest bond (to S)", "isotope": "59Co", "quadrupole_coupling_size_MHz": 20.9, "highest_NQR_line_MHz": 4.47}, "S1": {"Vzz_1e21_V_per_m2": -4.49, "asymmetry": 0.83, "isotope": "33S", "quadrupole_coupling_size_MHz": 7.53, "highest_NQR_line_MHz": 4.18}, "S2": {"Vzz_1e21_V_per_m2": -6.64, "asymmetry": 0.17, "isotope": "33S", "quadrupole_coupling_size_MHz": 11.1, "highest_NQR_line_MHz": 5.6}, "S3": {"Vzz_1e21_V_per_m2": -3.48, "asymmetry": 0.39, "isotope": "33S", "quadrupole_coupling_size_MHz": 5.83, "highest_NQR_line_MHz": 2.99}}}, "ground_state": {"method": "r²SCAN", "program": "dft", "energy_above_hull_meV_per_atom": 69, "magnetic_order": "none"}, "notes_on_the_results": {"notes": ["Among the atoms of Co, Vzz lies along 2 different directions.", "By Löwdin's projections, Co's d orbitals hold 7.76 electrons, and dxy + dx²−y² − (dxz + dyz)/2 − dz² is −0.03, with z along the axis of Vzz. These counts move charge from anions to cations, so they compare only between sites with like neighbours, and to about 0.03 electron. A positive imbalance makes Vzz more positive, but uneven p orbitals, which aren't counted, often outweigh it.", "Where the asymmetry is near 1, Vzz's sign and axis say little.", "The remaining notes are on the crystal's structure and ground state.", "In r²SCAN, a gap as narrow as this crystal's is often half the real one, or less."]}, "run_times": {"this_property": ["r²SCAN single point with electric field gradients (20 atoms, 150 k-points): 9 s on 16 vCPUs (AMD EPYC).", "r²SCAN single point (20 atoms, 150 k-points): 13 s on 16 vCPUs (AMD EPYC).", "Together these used 5.9 vCPU-minutes."]}}